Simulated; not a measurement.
{"formula": "Ba2Am(BO3)2", "space_group": "C2/m", "property": "electric field gradients and quadrupole couplings", "method": {"name": "r²SCAN", "program": "dft", "known_error": "In our tests on 74 crystals, none a known magnet or with a U, 83 quadrupole couplings lay typically 10% from the measured ones, but small ones can be far off, and in four salts with nearly degenerate d orbitals Fe's Mössbauer splittings were mostly 1.6 to 3 times too large."}, "notes": ["The gradients are for atoms at rest. Vzz is the tensor's principal value of largest size. A coupling is the size of eQVzz/h, for the isotope's tabulated quadrupole moment Q (Stone, IAEA, INDC(NDS)-0833, 2021). A site's number counts its element's sites in the structure's order.", "Spin–orbit coupling is left out, which can move the gradients at and beside Am. In our tests it moved some heavy elements' by next to nothing, and Bi's in Bi₂Se₃ by over half.", "The gradients are those of the magnetic state, whose order, uneven filling of the orbitals or slight distortion can give a site a gradient or an asymmetry that the structure's symmetry forbids. Where it makes a site's atoms differ, the largest is given. An NQR line leaves out the hyperfine field of that order, which would split it.", "The remaining notes are on the crystal's structure and ground state.", "Nearly all the compounds of Am from which the hull is built are copies of like elements' compounds, so a missing competing phase is likelier than usual.", "A partly filled 5f shell has several states in r²SCAN, and a calculation can end in one that is up to 0.1 eV per atom above the lowest, with another gap and another ranking of the magnetic orders. In our tests against measurement, r²SCAN bound trivalent americium too weakly, by about 0.8 eV for each Am atom, and tetravalent by 0.4. So it can make americium divalent where it really isn't.", "The ground state's moments on americium are the spins alone, without the orbital moments that spin–orbit coupling brings. In trivalent americium, the usual kind, the orbital moment cancels the spin, so americium may really have no moment.", "r²SCAN can give a metal moments that are too large, or that the real one lacks, and can choose the wrong order."], "caution": "Some of these results are doubtful; see the notes after them.", "structure": {"cell": {"a": 9.862, "b": 5.46, "c": 6.971, "beta": 120.03}, "sites": [["Ba", "4i", 0.2062, 0, 0.6851], ["Am", "2a", 0, 0, 0], ["B", "4i", 0.4487, 0, 0.2539], ["O", "4i", 0.2881, 0, 0.1644], ["O", "8j", 0.0306, 0.2809, 0.2964]], "relaxed_in": "r²SCAN", "starting_structure": "a guess, made by putting other elements into another crystal's structure, with its cell estimated from like compounds, by learned potentials and a fit to DFT's volumes"}, "values": {"sites": {"Ba": {"Vzz_1e21_V_per_m2": 10.6, "asymmetry": 0.11, "isotope": "137Ba", "quadrupole_coupling_size_MHz": 60.2, "highest_NQR_line_MHz": 30.2}, "Am": {"Vzz_1e21_V_per_m2": null}, "B": {"Vzz_1e21_V_per_m2": 2.59, "asymmetry": 0.06, "Vzz_axis": "at 90° to its shortest bond (to O)", "isotope": "11B", "quadrupole_coupling_size_MHz": 2.54, "highest_NQR_line_MHz": 1.27}, "O1": {"Vzz_1e21_V_per_m2": -5.66, "asymmetry": 0.68, "isotope": "17O", "quadrupole_coupling_size_MHz": 3.5, "highest_NQR_line_MHz": 0.978}, "O2": {"Vzz_1e21_V_per_m2": -5.59, "asymmetry": 0.69, "isotope": "17O", "quadrupole_coupling_size_MHz": 3.46, "highest_NQR_line_MHz": 0.963}}}, "ground_state": {"method": "r²SCAN", "program": "dft", "energy_above_hull_meV_per_atom": 22, "magnetic_order": "ferromagnetic", "kind_of_order_is_decided_in_this_method": false}, "notes_on_the_results": {"notes": ["In 10²¹ V/m², Vzz comes out as −30.4 (asymmetry 0.83) at Am. That isn't given as a value, since the f shell may be partly filled, and this calculation can't be relied on for which of its orbitals are filled.", "By Löwdin's projections, B's p orbital along the axis of Vzz holds 0.56 electrons, and the two across it 0.65 each on average. These counts move charge from anions to cations, so they compare only between sites with like neighbours, and to about 0.03 electron. In our tests an imbalance of under 0.2 electron followed the gradient poorly.", "At Ba, O1 and O2, a coarser mesh of k-points may change the gradient by up to a quarter, or by 0.04 × 10²¹ V/m² where it is small.", "Where the asymmetry is near 1, Vzz's sign and axis say little.", "The remaining notes are on the crystal's structure and ground state.", "The magnetic order is undecided, since the lowest states are too close to rank with confidence.", "r²SCAN puts the filled 5f levels of americium too high and the empty ones too low, which can close a gap, and then makes its magnetic order unreliable. Such salts are usually insulators, so the real crystal may well have a gap.", "Spin–orbit coupling takes the ground state's density of states at the Fermi level from 0.08 to 0.40 per eV per atom."]}, "run_times": {"this_property": ["r²SCAN single point with electric field gradients, 2 runs (11 atoms, spin-polarised): 24 s (567 k-points) and 75 s (1,152 k-points) on 16 vCPUs.", "r²SCAN single point (11 atoms, 576 k-points, spin-polarised): 39 s on 16 vCPUs (Intel Xeon).", "Together these used 37 vCPU-minutes."]}}